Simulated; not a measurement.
{"step": "Ga–O + H₂ → Ga–H + H–O", "site": "one of the stack's own Ga–O bonds", "place": "0.0 Å into the β-Ga₂O₃ from interface 1, β-Ga₂O₃(-201) under amorphous SiO₂", "stack": "amorphous SiO₂ on β-Ga₂O₃(-201)", "series": ["the reactions of one bond (at Ga58–O185, one of the stack's own Ga–O bonds) in a stack of amorphous SiO₂ on β-Ga₂O₃(-201), by the reagent", "the step X–Y + H₂ → X–H + H–Y (X and Y are the bond's own atoms), at the bonds of one interface in a stack of amorphous SiO₂ on β-Ga₂O₃(-201), at interface 1, β-Ga₂O₃(-201) under amorphous SiO₂"], "model": "The clean cell has 249 atoms and is 10.6 × 10.6 Å in the plane. It repeats 14 Å of β-Ga₂O₃ and 13 Å of amorphous SiO₂, with no vacuum. The periodic stack has 14 Å of β-Ga₂O₃(-201), at its own lattice, and 13 Å of amorphous SiO₂, with two abrupt interfaces and no hydrogen. The glass was melted and quenched between the crystal's faces, with springs to keep the crystal whole, on the learned potential NEP89, and then annealed on the learned potential PET-MAD, while a restraint kept the layers from polarising along the normal. This one was chosen from 8 that r²SCAN relaxed, by their energies, gaps, built-in fields and odd coordinations. r²SCAN aged it by keeping whichever of 210 local disturbances lowered it, and relaxed its atoms and its period. In r²SCAN its highest filled orbital is a tail state, mostly on one O atom. It is one model of many possible local structures. In HSE06 the clean stack has filled states on O up to 0.4 eV over the crystal's valence edge, which can take a hole from a defect.", "method": "Plane-wave PAW DFT in our DFT code, with waves that fade out about a cutoff of 510 eV and end at 561, the one k-point (¼, ¼, ¼) and 0.01 eV of Gaussian smearing. A model of springs sketched routes for this step, with its possible partners and the sides from which they meet. PET-MAD and another learned potential followed those, and proposed 2 routes. The meta-GGA r²SCAN took a single point at each one's top, and relaxed the ends of each, with all atoms free in a fixed lattice. It ran a climbing-image nudged elastic band of five inner images on 1 of them. The screened hybrid HSE06 then relaxed that route's ends and band again. The values in the double range-separated hybrid HISS are single points on HSE06's structures. The values in r²SCAN+rVV10 and the GGA RPBE are single points on r²SCAN's structures. The periodic images of each stage's fitted dipole are removed by this study's own model of layered dielectrics. Every functional's start, top and end were solved with a search for lower electronic states. This is one step at one site of one model, and another mechanism can be lower. The energies have no vibrations, tunnelling or temperature.", "known_errors": "Against 10 measured activation energies of H₂'s reaction with dangling bonds and of the H's loss, with zero-point terms, HSE06 was 0.35 eV off on average (16% of their size). That missed our marks, but beat predicting no change between like cases. The others' mean misses were: HISS 0.36 eV (17%), r²SCAN 0.39 eV (18%). At the Si and Ge of a channel, its barriers counted from H₂ in the gas were on average 0.33 eV too low (21%), and its energies to free an H atom 0.48 eV too high (18%). Some of the measured barriers count from H₂ dissolved in the oxide, which could move that first error by 0.1 eV (6%) either way. Those are all in Si, SiGe, SiC or SiO₂, and no other material's, passivant's or step's energy was checked. In 162 cases drawn at random, a wider search from another seed found a top over 0.1 eV lower in r²SCAN for 11, by up to 1.05 eV (65% of its barrier). In 124 cases, VASP's r²SCAN barrier on the same structures differed by 0.01 eV on average (0.9%).", "notes": ["In HSE06 and r²SCAN no part of the molecule ends on the bond's own Ga58."], "conventions": "The reaction energy is the end's less the start's. Each is this route's own local minimum, with the reactants or the products side by side, and their lowest form can lie well under it. Atoms keep their numbers in the clean stack, but for added ones and the site's own H, which follow those, and z runs across the layers. Each near atom is given in one periodic image, so a bond may cross the cell's edge. An IAO charge is an atom's charge in our DFT code's intrinsic atomic orbitals.", "bonds_in_HSE06": {"broken": ["Ga57–O185", "Ga58–O185", "H250–H251"], "formed": ["Ga57–H250", "O185–H251"]}, "barrier_eV": {"HSE06": 0.04, "HISS": 0.05, "r²SCAN": 0.05, "r²SCAN+rVV10": 0.05, "RPBE": 0.06}, "reverse_barrier_eV": {"HSE06": 1.05, "HISS": 1.14, "r²SCAN": 0.98, "r²SCAN+rVV10": 0.99, "RPBE": 1.0}, "reaction_energy_eV": {"HSE06": -1.0, "HISS": -1.09, "r²SCAN": -0.93, "r²SCAN+rVV10": -0.93, "RPBE": -0.93}, "eV over the neutral site alone and H₂ in the gas": {"start": {"HSE06": 0.71, "HISS": 0.62, "r²SCAN": 0.66, "r²SCAN+rVV10": 0.56, "RPBE": 1.19}, "top": {"HSE06": 0.75, "HISS": 0.67, "r²SCAN": 0.71, "r²SCAN+rVV10": 0.61, "RPBE": 1.25}, "end": {"HSE06": -0.3, "HISS": -0.47, "r²SCAN": -0.28, "r²SCAN+rVV10": -0.37, "RPBE": 0.25}}, "agreement_of_the_functionals": {"spread_of_the_barrier": "0.02 eV, where HSE06's barrier is 0.04 eV", "all_give_the_reaction_energy_one_sign": true}, "paths": {"HSE06": {"distance_along_it_angstrom": [0.0, 0.48, 1.05, 1.6, 2.07, 2.66, 3.13], "uncorrected_energy_eV": [0.0, 0.02, 0.04, -0.44, -0.83, -0.97, -1.0], "lengths_angstrom": {"Ga57–O185": [2.08, 2.16, 2.43, 2.5, 2.63, 2.65, 2.67], "Ga57–H250": [1.98, 1.91, 1.81, 1.6, 1.54, 1.52, 1.51], "Ga58–O185": [2.03, 2.02, 2.01, 2.14, 2.24, 2.33, 2.4], "Ga58–H250": [4.03, 3.83, 3.53, 3.43, 3.47, 3.47, 3.47], "O185–H251": [1.92, 1.83, 1.58, 1.06, 0.97, 0.97, 0.97], "H250–H251": [0.76, 0.77, 0.81, 1.19, 1.53, 1.93, 2.13]}}, "r²SCAN": {"distance_along_it_angstrom": [0.0, 0.73, 1.07, 1.58, 2.13, 2.69, 3.18], "uncorrected_energy_eV": [0.0, 0.03, 0.05, -0.26, -0.76, -0.9, -0.93], "lengths_angstrom": {"Ga57–O185": [2.06, 2.22, 2.39, 2.49, 2.64, 2.64, 2.67], "Ga57–H250": [2.01, 1.88, 1.82, 1.63, 1.53, 1.51, 1.51], "Ga58–O185": [2.03, 2.01, 2.01, 2.12, 2.25, 2.33, 2.39], "Ga58–H250": [4.07, 3.75, 3.57, 3.43, 3.47, 3.47, 3.46], "O185–H251": [1.93, 1.77, 1.62, 1.14, 0.98, 0.97, 0.97], "H250–H251": [0.76, 0.77, 0.8, 1.1, 1.53, 1.92, 2.12]}}}, "hydrogen's_vibrations_in_r²SCAN": {"moving_atoms_with_all_others_held": ["H250", "H251"], "harmonic_modes_per_cm": {"start": [365, 495, 515, 884, 1023, 4089], "top": [288, 490, 841, 956, 1359, 3387], "end": [558, 575, 838, 1028, 2209, 3441], "H₂ in the gas": [4437]}, "note": "The top's unstable mode needs atoms that are held here, so it isn't among these, and the top's zero-point term keeps a mode too many.", "zero_point_energy_to_add_eV": {"barrier": {"H": -0.003, "D": -0.002}, "top_over_H₂_in_the_gas": {"H": 0.18, "D": 0.13}, "reverse_barrier": {"H": -0.082, "D": -0.058}, "reaction_energy": {"H": 0.079, "D": 0.056}}}, "rates": {"about": "Estimates as (kT/h) exp(−barrier/kT), with any zero-point term above, and with no entropy or tunnelling. They are for atoms that already lie as at that end, so the supply of a reactant isn't in them. A barrier under 0.15 eV has none, nor has a path with no top between its ends, or an end that is held or that lies over a dip. The isotope ratio is from the harmonic partition functions of the modes above. An error of 0.1 eV is a factor of 18 at 125 °C, and of 6 at 400 °C.", "reverse at 125 °C": {"log10_per_second": {"HSE06": 0.7, "HISS": -0.5, "r²SCAN": 1.6, "r²SCAN+rVV10": 1.4, "RPBE": 1.3}, "spread_in_decades": 2.1, "rate_over_that_with_D_for_every_moving_H": 1.8}, "reverse at 400 °C": {"log10_per_second": {"HSE06": 5.9, "HISS": 5.2, "r²SCAN": 6.4, "r²SCAN+rVV10": 6.3, "RPBE": 6.3}, "spread_in_decades": 1.2, "rate_over_that_with_D_for_every_moving_H": 1.3}}, "electrons_in_HSE06": {"gap of β-Ga₂O₃, eV": 4.19, "start": {"iao_charges": {"H250": 0.02, "H251": 0.11, "Ga58": 1.16, "O185": -0.87}, "localised orbitals over the valence edge of β-Ga₂O₃": [{"eV": 0.21, "spin": "both", "filling": 1.0, "largest_shares": {"O138": 0.34, "O185": 0.22, "O95": 0.09}}]}, "top": {"iao_charges": {"H250": -0.04, "H251": 0.19, "Ga58": 1.16, "O185": -0.88}, "localised orbitals over the valence edge of β-Ga₂O₃": [{"eV": 0.3, "spin": "both", "filling": 1.0, "largest_shares": {"O138": 0.33, "O185": 0.29, "O95": 0.07}}]}, "end": {"iao_charges": {"H250": -0.17, "H251": 0.41, "Ga58": 1.17, "O185": -0.79}, "localised orbitals over the valence edge of β-Ga₂O₃": [{"eV": 0.43, "spin": "both", "filling": 1.0, "largest_shares": {"H250": 0.34, "O145": 0.12, "O144": 0.09, "Ga57": 0.07}}]}}, "ends_in_HSE06": {"start": [{"atom": "H250", "bonds_angstrom": {"H251": 0.763}}, {"atom": "H251", "bonds_angstrom": {"H250": 0.763}}, {"atom": "Ga58", "bonds_angstrom": {"O203": 1.831, "O145": 1.858, "O138": 1.888, "O149": 1.914, "O185": 2.026}}, {"atom": "O185", "bonds_angstrom": {"Si152": 1.615, "Ga58": 2.026, "Ga57": 2.075}, "bond_angles_degrees": [87.3, 124.7, 127.5]}], "end": [{"atom": "H250", "bonds_angstrom": {"Ga57": 1.514}}, {"atom": "H251", "bonds_angstrom": {"O185": 0.971}}, {"atom": "Ga58", "bonds_angstrom": {"O145": 1.818, "O203": 1.818, "O138": 1.859, "O149": 1.869}, "bond_angles_degrees": [93.1, 100.4, 106.2, 108.5, 120.7, 123.7]}, {"atom": "O185", "bonds_angstrom": {"H251": 0.971, "Si152": 1.637}, "bond_angles_degrees": [116.7]}]}, "near_atoms_in_HSE06_angstrom": {"start": {"H251": [0.28, 0.26, 0.24], "H250": [0.74, 0.84, 0.08], "O185": [-0.4, -1.27, -0.71], "Ga57": [-0.22, 0.58, -1.63], "O198": [-1.27, -0.34, 1.96], "O246": [2.03, -1.68, -0.13], "Si152": [0.72, -2.43, -0.76], "O132": [0.95, -0.31, -2.67], "O145": [-2.0, 0.42, -1.95], "O205": [-0.43, 2.1, 1.86], "O245": [2.01, 2.21, 0.55], "Ga58": [-2.29, -1.34, -1.42], "O144": [0.12, 2.4, -1.86], "Si169": [-0.9, 0.92, 2.9], "Si181": [0.8, 3.01, 1.32], "O203": [-2.89, -1.61, 0.29], "Si171": [-2.82, -0.8, 1.63], "O247": [3.71, 0.47, -0.18], "O138": [-1.37, -2.49, -2.61], "Si180": [3.46, 1.56, 0.98], "O235": [0.17, -3.76, 0.0], "O129": [1.28, -3.02, -2.23], "Ga52": [0.27, -1.91, -3.55], "O227": [0.27, 4.19, 0.38], "O149": [-4.04, -1.67, -2.13], "Ga59": [-4.6, -3.28, -1.59]}, "top, those over 0.1 Å from the start": {"H251": [0.0, 0.0, 0.0], "H250": [0.18, 0.79, 0.05], "O185": [-0.4, -1.41, -0.61], "Ga57": [-0.22, 0.74, -1.71], "Si152": [0.75, -2.52, -0.72], "O245": [1.93, 2.07, 0.57], "O144": [0.14, 2.51, -1.93], "O235": [0.25, -3.88, 0.02], "O227": [0.23, 4.1, 0.37]}, "end, those over 0.1 Å from the start": {"H251": [-0.35, -1.2, 0.51], "H250": [-0.09, 0.86, 0.03], "O185": [-0.31, -1.6, -0.37], "Ga57": [-0.21, 0.84, -1.48], "O198": [-1.29, -0.45, 1.97], "O246": [2.18, -1.88, -0.06], "Si152": [0.89, -2.68, -0.65], "O132": [0.9, -0.26, -2.51], "O145": [-1.93, 0.44, -2.06], "O205": [-0.46, 2.02, 1.98], "O245": [1.98, 1.99, 0.59], "Ga58": [-2.39, -1.23, -1.52], "O144": [0.13, 2.55, -2.11], "Si169": [-0.91, 0.8, 2.95], "Si181": [0.77, 2.82, 1.29], "O203": [-2.9, -1.54, 0.2], "O247": [3.79, 0.36, -0.15], "O138": [-1.34, -2.41, -2.51], "Si180": [3.46, 1.44, 1.01], "O235": [0.39, -4.05, 0.05], "Ga52": [0.25, -1.8, -3.44], "O227": [0.21, 3.95, 0.28]}}, "run_times": ["r²SCAN relaxation in our DFT code (249 atoms): 51 s on 16 vCPUs (AMD EPYC).", "r²SCAN single point with a search for lower states in our DFT code, 4 runs (249 to 251 atoms): 101 to 150 s each on 16 vCPUs (AMD EPYC).", "sketches of the reaction's routes from a model of springs: 5 s on 2 vCPUs (AMD EPYC).", "searches for saddles and their ends with a learned potential, and not DFT (251 atoms): 30 s on one shared H100.", "r²SCAN single point in our DFT code, 2 runs (251 atoms): 110 to 121 s each on 16 vCPUs (AMD EPYC 9755).", "r²SCAN relaxation of a reaction's end in our DFT code, 4 runs (251 atoms): 145 to 564 s each on 16 vCPUs (Intel Xeon).", "search of the reaction's routes with the learned potential PET-MAD (251 atoms): 733 s on 16 vCPUs (Intel Xeon).", "r²SCAN elastic band in our DFT code (251 atoms): 1,307 s on 16 vCPUs (Intel Xeon).", "HSE06 relaxation in our DFT code (249 atoms): 293 s on 16 vCPUs (AMD EPYC).", "HSE06 single point with a search for lower states in our DFT code (249 atoms): 37 s on one H200.", "HSE06 relaxation of a reaction's end in our DFT code, 2 runs (251 atoms): 331 to 666 s each on 16 vCPUs (AMD EPYC, AMD EPYC 9755).", "HSE06 elastic band in our DFT code (251 atoms): 4,504 s on 32 vCPUs (AMD EPYC).", "HSE06 single point with a search for lower states in our DFT code, 3 runs (251 atoms): 602 to 1,261 s each on 32 vCPUs (AMD EPYC, Intel Xeon).", "HISS single point with a search for lower states in our DFT code, 3 runs (251 atoms): 710 to 803 s each on 32 vCPUs (AMD EPYC).", "HISS single point with a search for lower states in our DFT code (249 atoms): 61 s on one H100.", "RPBE single point with a search for lower states in our DFT code, 4 runs (249 to 251 atoms): 112 to 153 s each on 16 vCPUs (AMD EPYC, Intel Xeon).", "r²SCAN+rVV10 single point with a search for lower states in our DFT code, 4 runs (249 to 251 atoms): 170 to 475 s each on 16 vCPUs (AMD EPYC 9755, Intel Xeon).", "r²SCAN displacements of hydrogen in our DFT code, 3 runs (251 atoms): 422 to 612 s each on 16 vCPUs (Intel Xeon)."]}